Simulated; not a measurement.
{"formula": "K3TiS3", "space_group": "C2/m", "property": "band gap", "method": {"name": "HSE06, without phonons or spin–orbit coupling, but for the values that name the coupling", "program": "dft", "known_error": "In our tests on 150 semiconductors to which it gave 1 to 4 eV, HSE06 missed the measured gap by 0.3 eV on average, and was up to about 1 eV too narrow in ionic ones."}, "notes": ["Coordinates of k are in the reciprocal axes of the conventional cell."], "values": {"band_gap_eV": 1.63, "gap_type": "indirect", "valence_top_at": "zone-boundary point k = (0.5, 0.5, 0)", "conduction_bottom_at": "zone-boundary point k = (0, 1, 0)", "least_direct_gap_eV": 1.69, "least_direct_gap_at": "zone-boundary point k = (0, 1, 0)", "band_gap_with_spin_orbit_eV": 1.63}, "structure": {"cell": {"a": 8.377, "b": 12.703, "c": 7.643, "beta": 103.81}, "sites": [["K", "4g", 0, 0.1724, 0], ["K", "4h", 0, 0.2695, 0.5], ["K", "4i", 0.39, 0, 0.1372], ["Ti", "4i", 0.1557, 0, 0.6386], ["S", "4i", 0.1133, 0, 0.3226], ["S", "8j", 0.2102, 0.3526, 0.2265]], "relaxed_in": "r²SCAN+rVV10", "starting_structure": "a calculated one from the Alexandria database"}, "ground_state": {"method": "r²SCAN+rVV10", "program": "dft", "energy_above_hull_meV_per_atom": 6, "band_gap_eV": 0.73, "magnetic_order": "none"}, "notes_on_the_results": {"notes": ["Spin–orbit coupling doesn't change the gap in r²SCAN on this structure, and so is taken not to change HSE06's."]}, "run_times": {"this_property": ["HSE06 single point with band energies (14 atoms, 45 k-points, bands at 7 k-points): 57 s on 16 vCPUs (Intel Xeon).", "r²SCAN single point (14 atoms, 3×3×3 k-mesh): 17 s on 4 vCPUs (Intel Xeon).", "r²SCAN single point (14 atoms, 5×5×5 k-mesh): 11 s on 16 vCPUs (Intel Xeon).", "r²SCAN single point with band energies, 2 runs (14 atoms, 4×4×4 k-mesh): 8 s (bands at 27 k-points) and 13 s (bands at 116 k-points) on 16 vCPUs (Intel Xeon).", "r²SCAN single point with band energies (14 atoms, 4×4×4 k-mesh, bands at 15 k-points): 25 s on 4 vCPUs (Intel Xeon).", "r²SCAN+SOC single point with band energies (14 atoms, 45 k-points, with a search for the band edges over many further k-points): 12 s on 16 vCPUs (AMD EPYC).", "Together these used 30 vCPU-minutes.", "Of these, the runs added for a study of the band edges with spin–orbit coupling (methods run: r²SCAN, r²SCAN+SOC) used 15 vCPU-minutes.", "A calculation may also rest on runs that weren't added for it."]}}